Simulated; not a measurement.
{"formula": "Li2TaNbO6", "space_group": "R3", "property": "band gap under pressure", "method": {"name": "r²SCAN, from cells of slightly less and more volume with the shape and atoms relaxed, at 0 K", "program": "dft", "known_error": "In our tests of r²SCAN on nine mostly stiff crystals without moments, the gap's dE/d ln V was on average 1.0 eV from the measured one and its dE/dP 7 meV per GPa, though a soft crystal's error per GPa can be many times that."}, "notes": ["The slopes leave out spin–orbit coupling, which can change them.", "The remaining notes are on the crystal's structure and ground state.", "In a wide-gap oxide of Ti, V, Nb, Ta, Mo or W, the gap in r²SCAN is typically 0 to 15% below the measured edge of absorption, by our tests."], "caution": "Some of these results are doubtful; see the notes after them.", "values": {"gap_slope_with_pressure_meV_per_GPa": null, "gap_slope_with_log_volume_eV": null, "least_direct_gap_slope_with_log_volume_eV": -2.36, "hydrostatic_bulk_modulus_GPa": 124}, "structure": {"cell": {"a": 5.136, "c": 13.84}, "sites": [["Li", "3a", 0, 0, 0], ["Li", "3a", 0, 0, 0.4965], ["Ta", "3a", 0, 0, 0.7152], ["Nb", "3a", 0, 0, 0.2159], ["O", "9b", 0.0456, 0.3437, 0.7814], ["O", "9b", 0.0466, 0.7029, 0.2817]], "relaxed_in": "r²SCAN", "starting_structure": "an ordered model of a disordered alloy, made by putting other elements into a structure from the Materials Project or the Crystallography Open Database and relaxing it with the learned potential PET-OMat"}, "ground_state": {"method": "r²SCAN", "program": "dft", "energy_above_hull_meV_per_atom": 2, "band_gap_eV": 4.07, "band_gap_with_spin_orbit_eV": 4.0, "magnetic_order": "none"}, "notes_on_the_results": {"notes": ["With 2% less and more volume (steps of 0.02 in ln V), and the shape and atoms relaxed, the pressure changes by +2.62 and −2.35 GPa, which is a bulk modulus of 124 GPa. Each 1% of volume changes a by 0.37% and c by 0.25%.", "The r²SCAN gap changes by +44 meV when squeezed and by −36 meV when stretched. Those make no single slope. The squeezed side alone gives a dE/d ln V of −2.22 eV and the stretched side −1.80, and neither counts as a result.", "The least direct gap changes by +51 meV when squeezed and by −43 meV when stretched, so its dE/d ln V is −2.36 eV and its dE/dP is 19.0 meV per GPa."]}, "run_times": {"this_property": ["r²SCAN relaxation in a fixed cell, 5 runs (10 atoms, 432 k-points): from 5 s (2 steps) to 14 s (6 steps) on 16 vCPUs (AMD EPYC), summing to 52 s.", "r²SCAN single point with band energies, 3 runs (10 atoms, 98 k-points, bands at 43 k-points): 9 s each on 4 vCPUs (AMD EPYC), summing to 27 s.", "Together these used 16 vCPU-minutes."]}}